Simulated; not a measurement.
{"material": "amorphous Ta₉₂Nb₈ oxide", "family": "optical oxide films and glasses", "design": {"base": "Ta", "second": "Nb", "second_percent": 8, "third": null, "third_percent": 0, "fourth": null, "fourth_percent": 0}, "nominal_atomic_percent": {"Nb": 2.29, "O": 71.43, "Ta": 26.29}, "method": "One cell of this glass, which learned potentials quenched from the melt and DFT then relaxed. One cell's values scatter about the glass's. Springs kept the hot anions from pairing. So fast a quench leaves more disorder than a real glass has, and the composition may really crystallise or unmix. VASP then calculated the cells in r²SCAN+rVV10 at one k-point, without spin. A cell counts as relaxed if no force is over 0.15 eV/Å. A learned potential proposes how the ions follow a strain or a field, and directions in which it slides are pinned. That can leave one cell's modulus a fifth too high. The moduli are Voigt's averages, an upper bound. Neighbours are counted within 1.32 times the cation's usual distance to its three nearest anions, and their means are over the cations. The mean bond length averages each kind of bond's median. The formation energy is from the elements' crystals and molecules, whose runs had their own cutoff and k-meshes, with no correction. The electrons' responses are plain r²SCAN's. The spectrum is of independent electrons on a finer mesh, with the empty bands raised by HSE06's shift. Tauc's line is fitted where α is 30,000 to 200,000 per cm, and no gap is given where it ends well below the cells' lowest transitions. The index is at 633 nm, from ε∞ in a finite field, with that spectrum's dispersion.", "check_against_measurements": {"summary": "Against measurements on dense films and bulk glasses of oxides and oxynitrides, this method's mean error, and its root-mean-square error in a change, were: density 1% low and 5% (45 cases); Young's modulus 18% low and 21% (29 cases); index 1% high and 3% (34 cases); dielectric constant κ 3% low and 37% (76 cases); Tauc gap 13% low and 23% (31 cases, and 1 with no value). Over amorphous materials of all sorts, they were 1% high and 2% for 50 bond lengths, and 1% high and 13% for 53 coordination numbers. No formation energy or thermal conductivity was compared.", "properties": {"density": {"bar": "met", "least_change_taken_as_resolved": "12%"}, "Young's modulus": {"bar": "missed, with an error in a change of 21% (23% among films), against a bar of 11% and 64% for predicting no change", "least_change_taken_as_resolved": "26%"}, "refractive index": {"bar": "missed, with an error in a change of 4.1% among films, against a bar of 3.5% and 19% for predicting no change", "least_change_taken_as_resolved": "7%"}, "dielectric constant κ": {"bar": "missed, with an error in a change of 37% (45% among films), against a bar of 15% and 90% for predicting no change", "least_change_taken_as_resolved": "57%"}, "Tauc gap": {"bar": "missed, with an error in a change of 23%, against a bar of 9% and 39% for predicting no change", "least_change_taken_as_resolved": "26%"}, "mean bond length": {"bar": "missed, with an error in a change of 2.7% among films, against a bar of 2% and 22% for predicting no change", "least_change_taken_as_resolved": "4%"}, "mean coordination number": {"bar": "missed, with an error in a change of 13% (15% among films), against a bar of 10% and 69% for predicting no change", "least_change_taken_as_resolved": "17%"}}}, "atoms_in_the_cell": {"Nb": 2, "O": 70, "Ta": 26}, "density_g_per_cm3": 7.19, "youngs_modulus_gpa": 86.211, "mean_coordination": 5.643, "mean_bond_length_angstrom": 1.961, "formation_energy_ev_per_atom": -3.015, "static_dielectric_constant": 18.42, "refractive_index": 2.101, "tauc_gap_ev": 4.656, "bulk_modulus_gpa": 67.847, "shear_modulus_gpa": 33.461, "electronic_dielectric_constant": 4.229, "hse06_gap_between_levels_at_gamma_ev": 4.497, "failures": [], "structure_from_the_learned_potential": {"cubic_cell_side_angstrom": 11.202, "positions_angstrom": {"Nb": [[5.054, 3.295, 0.74], [0.214, 10.364, 2.454]], "O": [[4.228, 1.658, 11.17], [9.693, 10.45, 1.474], [1.229, 5.269, 2.775], [8.718, 8.844, 3.572], [7.431, 0.016, 3.462], [7.261, 5.873, 8.117], [10.144, 7.319, 10.096], [2.744, 4.399, 8.937], [4.647, 5.401, 7.45], [10.855, 9.735, 8.52], [1.472, 2.45, 4.188], [8.577, 5.411, 1.955], [4.101, 2.343, 7.58], [0.113, 9.289, 3.916], [10.494, 6.939, 1.887], [5.957, 9.05, 2.357], [2.067, 5.552, 5.877], [3.244, 3.839, 2.705], [3.51, 6.218, 3.536], [10.506, 4.77, 0.272], [6.02, 4.494, 1.862], [2.351, 1.161, 9.424], [10.304, 1.077, 7.956], [1.858, 0.032, 2.904], [1.133, 9.384, 1.108], [8.869, 11.037, 9.811], [2.639, 10.305, 5.621], [3.037, 7.795, 7.158], [4.149, 7.11, 1.274], [3.649, 7.085, 9.851], [5.307, 10.849, 6.506], [4.598, 0.398, 3.814], [0.15, 4.471, 4.772], [8.055, 5.509, 10.557], [6.561, 3.214, 7.756], [0.385, 3.077, 9.283], [8.459, 2.439, 11.172], [10.744, 1.516, 0.344], [10.825, 6.848, 4.579], [5.63, 1.958, 2.039], [1.129, 6.361, 8.208], [4.401, 8.792, 4.668], [5.597, 0.557, 9.139], [1.757, 6.688, 0.678], [6.308, 6.667, 3.415], [8.882, 5.269, 4.315], [7.298, 11.047, 0.862], [7.437, 3.002, 3.592], [9.111, 3.42, 8.97], [9.845, 2.451, 5.764], [3.732, 3.685, 5.331], [8.176, 8.141, 0.909], [7.764, 0.566, 7.346], [3.795, 9.9, 11.082], [3.606, 4.453, 0.33], [10.83, 7.743, 6.845], [6.037, 3.665, 10.354], [3.245, 9.003, 2.437], [6.319, 4.83, 5.184], [1.167, 2.776, 6.913], [1.591, 8.536, 9.921], [10.34, 4.827, 7.186], [3.552, 10.237, 8.374], [8.247, 7.599, 5.803], [9.632, 10.084, 6.084], [10.563, 0.74, 3.413], [5.614, 8.281, 7.118], [10.275, 3.484, 2.68], [5.907, 2.073, 5.561], [8.18, 8.949, 8.263]], "Ta": [[10.376, 5.427, 3.085], [2.657, 8.375, 0.41], [3.148, 6.271, 8.343], [3.266, 10.377, 3.83], [9.307, 10.674, 7.903], [3.935, 0.212, 9.996], [10.275, 3.151, 10.704], [7.229, 4.924, 3.391], [0.283, 5.962, 6.245], [6.302, 1.459, 3.687], [8.921, 0.599, 0.234], [9.828, 8.535, 5.04], [9.21, 6.637, 0.504], [6.012, 1.118, 7.35], [5.256, 3.962, 6.38], [3.939, 9.412, 6.778], [2.407, 2.702, 8.345], [7.289, 7.627, 7.366], [2.231, 4.216, 4.278], [2.91, 5.57, 1.709], [7.412, 4.333, 9.254], [4.739, 7.655, 3.149], [10.525, 2.902, 7.501], [10.795, 2.418, 4.112], [7.658, 9.647, 2.144], [0.182, 7.986, 8.894]]}}, "structure_relaxed_by_dft": {"cubic_cell_side_angstrom": 11.155, "positions_angstrom": {"Nb": [[4.806, 3.32, 0.954], [0.109, 10.43, 2.564]], "O": [[4.087, 1.716, 0.027], [9.556, 10.505, 1.533], [1.256, 5.174, 2.634], [8.62, 8.722, 3.548], [7.427, 11.128, 3.446], [7.154, 5.768, 8.256], [10.179, 7.32, 10.032], [2.76, 4.31, 8.768], [4.678, 5.36, 7.224], [10.866, 9.689, 8.468], [1.602, 2.526, 4.044], [8.58, 5.416, 1.941], [4.07, 2.276, 7.41], [0.039, 9.304, 3.973], [10.46, 6.985, 1.867], [5.885, 8.979, 2.372], [2.188, 5.436, 5.863], [3.375, 3.814, 2.446], [3.456, 6.107, 3.474], [10.532, 4.804, 0.263], [6.005, 4.487, 1.866], [2.326, 1.088, 9.329], [10.245, 1.028, 7.833], [1.807, 0.074, 2.972], [1.009, 9.509, 1.112], [8.887, 10.983, 9.821], [2.621, 10.324, 5.713], [2.866, 7.788, 7.089], [4.07, 7.189, 1.271], [3.85, 6.891, 9.602], [5.302, 10.754, 6.524], [4.598, 0.365, 3.862], [0.275, 4.494, 4.71], [8.087, 5.421, 10.573], [6.51, 3.148, 7.809], [0.397, 3.037, 9.212], [8.313, 2.525, 10.944], [10.573, 1.611, 0.401], [10.867, 6.834, 4.539], [5.555, 1.932, 2.08], [1.134, 6.27, 8.171], [4.333, 8.734, 4.703], [5.568, 0.614, 9.197], [1.67, 6.782, 0.609], [6.221, 6.589, 3.473], [8.925, 5.266, 4.29], [7.176, 10.994, 0.834], [7.435, 2.968, 3.518], [9.101, 3.424, 8.865], [9.771, 2.539, 5.681], [3.928, 3.655, 5.055], [8.133, 8.126, 0.853], [7.729, 0.523, 7.418], [3.753, 9.927, 0.034], [3.501, 4.567, 0.141], [10.839, 7.711, 6.805], [5.866, 3.696, 10.45], [3.078, 8.944, 2.56], [6.517, 4.757, 5.22], [1.123, 2.698, 6.802], [1.701, 8.543, 9.879], [10.338, 4.816, 7.074], [3.621, 10.118, 8.461], [8.206, 7.45, 5.876], [9.49, 9.968, 6.07], [10.497, 0.814, 3.482], [5.54, 8.159, 7.132], [10.262, 3.487, 2.657], [6.017, 2.006, 5.569], [8.126, 8.849, 8.282]], "Ta": [[10.377, 5.447, 3.033], [2.508, 8.521, 0.538], [3.193, 6.16, 8.154], [3.199, 10.36, 3.912], [9.26, 10.552, 7.904], [3.9, 0.236, 10.025], [10.227, 3.209, 10.6], [7.252, 4.894, 3.356], [0.372, 5.934, 6.221], [6.305, 1.41, 3.698], [8.769, 0.676, 0.24], [9.712, 8.409, 5.049], [9.21, 6.633, 0.447], [5.979, 1.075, 7.382], [5.346, 3.877, 6.293], [3.915, 9.337, 6.821], [2.382, 2.617, 8.215], [7.21, 7.485, 7.44], [2.37, 4.293, 4.169], [2.863, 5.628, 1.521], [7.295, 4.178, 9.391], [4.682, 7.614, 3.175], [10.425, 2.866, 7.441], [10.859, 2.518, 4.113], [7.602, 9.575, 2.111], [0.296, 7.95, 8.833]]}}, "run_times": ["melt and quench on the learned potential PET-MAD-S 1.6 (with VASP's single points, to correct its pressure), 6 runs (98 atoms): 4,199 to 7,758 s each on 4 vCPUs (AMD EPYC, Intel Xeon).", "r²SCAN+rVV10 relaxation in VASP, 6 runs (98 atoms): 755 to 2,480 s each on 16 vCPUs (AMD EPYC, Intel Xeon).", "r²SCAN response to a field in VASP, 4 runs (98 atoms): 1,616 to 2,881 s each on 16 vCPUs (AMD EPYC, Intel Xeon).", "r²SCAN+rVV10 force constants in VASP, 4 runs (98 atoms): 518 to 1,054 s each on 16 vCPUs (AMD EPYC, Intel Xeon).", "r²SCAN+rVV10 elastic constants in VASP, 5 runs (98 atoms): 832 to 1,442 s each on 16 vCPUs (AMD EPYC, Intel Xeon).", "HSE06 levels in VASP, 4 runs (98 atoms): 259 to 355 s each on 16 vCPUs (AMD EPYC, Intel Xeon).", "r²SCAN optical spectrum in VASP, 4 runs (98 atoms): 523 to 1,082 s each on 16 vCPUs (AMD EPYC, Intel Xeon).", "r²SCAN+rVV10 elastic constants in VASP, with no result: 1,549 s on 16 vCPUs (AMD EPYC)."]}